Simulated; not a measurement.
{"fragment": "SiH2Cl2", "formula": "SiH2Cl2", "face": "Mo(110)", "about": "Part of a network of reactions for the thermal atomic layer deposition of Mo on itself. The slab was cut from the crystal at rev-vdW-DF2's lattice (a = 3.149 Å), and is 6.7 Å thick, with its lowest 50% of atoms held. In rev-vdW-DF2's tests of this slab with Cl, CO and an adatom, a finer k-mesh than the energies' moved an energy of adsorption by up to 0.03 eV (1.5%), a wider cell (where the site was the same) by 0.02 eV (0.8%), and more held layers by 0.02 eV (0.9%), where the percentages are of those energies' mean size. ", "method": "Plane-wave PAW DFT. rev-vdW-DF2 made the structures and vibrations, from starts that learned potentials proposed, and r²SCAN+rVV10, optB88-vdW and RPBE are single points on those structures. optB88-vdW is close kin to rev-vdW-DF2, so their agreement shows little, and RPBE has no dispersion, so it binds large fragments too weakly. A star marks what is adsorbed. Each fragment is alone in its cell on a clean face, where a film that grows is crowded and rough. Energies are electronic, with no zero-point energy unless they say so. The slab is Mo64, with its lowest 32 atoms held, in a cell of 1.12 nm² by 22.5 Å, with a dipole correction. Its k-mesh is 2×2 shifted for structures and 3×3 for energies, which are extrapolated from a Gaussian smearing of 0.2 eV. Each energy had a search for lower electronic states. rev-vdW-DF2's also tested for a magnet, and the other methods have spin only where it found one. Free molecules and solids were relaxed in rev-vdW-DF2 too, in cells and meshes of their own, and each method has one cutoff for them and the slab. Atoms count as bonded within 1.22 times the sum of their covalent radii plus 0.1 Å, and hollows of different stacking aren't told apart. Wavenumbers are with the slab held still, so by the reduced mass the stretch of a bond to one of its atoms is too low, by up to about half where that atom is much the lighter.", "search": "The learned potential PET-MAD relaxed 48 starts, which were made by bringing the free molecule down onto the face, and as that could put its centre on the slab, 48 more that were docked. It then tried 32 changes to the lowest. Another learned potential relaxed 96 more starts. DFT relaxed 3 of the proposed structures.", "known_errors": ["Against 9 binding energies of H, O and small molecules on Ru, Rh and Ir, derived from measurements, the mean absolute error was 0.33 eV (29% of the mean size) in rev-vdW-DF2, 0.49 (43%) in r²SCAN+rVV10, 0.33 (29%) in optB88-vdW and 0.29 (25%) in RPBE. In rev-vdW-DF2, all of them were too strong. RPBE's error is mostly that of NH₃ and two alkanes, which it binds too weakly or not at all. In rev-vdW-DF2, 7 differences between them of over 0.2 eV (0.61 on average) were 25% off, and 100% had the right sign. So rev-vdW-DF2 missed our pass mark (0.2 eV and 25%, with differences under 50% off and 85% right in sign). Trends between faces are barely tested. No measured case had a halogen, a precursor or a large ligand, or was on Mo or a compound.", "A random 75 early fragments were searched again, about three times as hard and from another seed. In rev-vdW-DF2 that found a state over 0.1 eV lower (3% of a mean formation energy) in 6 of them, by at most 0.8 eV. The larger ones among them had had about 50 to 65 starts on PET-MAD, where later ones have 112."], "first_starts_that_became_something_else_on_PET-MAD": {"SiH* + 2 Cl* + H*": 17, "SiCl* + Cl* + 2 H*": 12, "SiHCl2* + H*": 4, "SiHCl* + Cl* + H*": 3}, "adsorption_energy_eV": {"reaction": "SiH2Cl2(g) → SiH2Cl2*", "rev-vdW-DF2": -2.57, "r²SCAN+rVV10": -2.87, "optB88-vdW": -2.44, "RPBE": -1.65, "range": "1.22 eV, 51% of their mean size (0.43 eV without RPBE)", "signs": "agree"}, "formation_energy_eV": {"reaction": "2 HCl(g) + SiH4(g) → SiH2Cl2* + 2 H2(g)", "rev-vdW-DF2": -4.17, "r²SCAN+rVV10": -4.54, "optB88-vdW": -4.08, "RPBE": -3.08, "range": "1.46 eV, 37% of their mean size (0.46 eV without RPBE)", "signs": "agree"}, "desorption": {"about": "Whole, by detailed balance with an ideal gas, assuming that every collision sticks with no barrier, on 15 sites a nm². It may react sooner. The adsorbate's atoms vibrate harmonically on a rigid slab, with imaginary modes and those under 50 cm⁻¹ raised to that, which understates the entropy of what is loosely bound.", "°C": [200, 300, 400], "rev-vdW-DF2_zero_point_change_on_adsorbing_eV": -0.06, "free_energy_of_adsorption_at_10_Pa_eV": {"rev-vdW-DF2": [-1.36, -1.11, -0.86], "r²SCAN+rVV10": [-1.66, -1.41, -1.15], "optB88-vdW": [-1.22, -0.97, -0.72], "RPBE": [-0.44, -0.19, 0.07]}, "log10_rate_constant_per_s": {"rev-vdW-DF2": [-10.6, -5.9, -2.6], "r²SCAN+rVV10": [-13.8, -8.5, -4.8], "optB88-vdW": [-9.1, -4.7, -1.5], "RPBE": [-0.8, 2.2, 4.3], "range": [13.0, 10.7, 9.1], "range_without_RPBE": [4.7, 3.8, 3.3]}}, "in_rev-vdW-DF2": {"bonded": "Si to 4 Mo; H to 1 Mo (×2); Cl to 1 Mo", "bonds_to_the_slab_Å": {"Si2–Mo(s)": [2.5, 2.5, 2.88, 3.07], "H3–Mo(s)": [1.82], "H4–Mo(s)": [1.82], "Cl5–Mo(s)": [2.57]}, "own_bonds_Å": {"Cl1–Si2": 2.08, "Si2–H3": 1.74, "Si2–H4": 1.74, "Si2–Cl5": 2.3}, "bader_charge_e": -0.83, "bader_charges_e": {"Cl1": -0.73, "Si2": 1.53, "H3": -0.48, "H4": -0.48, "Cl5": -0.67}, "work_function_eV": {"clean": 4.84, "with_it": 5.07}, "d_band_centre_of_the_bonded_atoms_when_clean_eV": -0.21, "largest_move_of_a_slab_atom_Å": 0.1, "wavenumbers_cm-1": "52 65 94 131 158 224 250 279 446 458 535 926 975 1542 1546", "structure_Å": "Cl1 0.00 0.00 3.81; Si2 -0.77 0.54 1.96; H3 -1.87 -0.79 1.84; H4 0.12 2.03 1.84; Cl5 -2.56 1.81 2.64; Mo(s) -2.54 1.79 0.06; Mo(s) -1.56 -0.85 0.05; Mo(s) 0.28 1.75 0.05; Mo(s) 1.19 -0.84 0.03"}, "doubts": ["Some of these results are doubtful; see the notes after them."], "notes_on_the_results": {"doubts": ["In DFT 1 of its 3 starts didn't stay whole, and the lowest of those became SiHCl2* + H*, so this minimum may be a high and short-lived one, whose energy is no guide to how strongly the face binds it."]}, "run_times": ["a search for a fragment's poses with the learned potential PET-MAD (69 atoms): 348 s on 16 vCPUs (AMD EPYC).", "relaxations with a learned potential, and not DFT (69 atoms): 19 s on one shared H100.", "rev-vdW-DF2 relaxation of a slab, 4 runs (64 to 69 atoms): 29 to 114 s each on 16 vCPUs (AMD EPYC).", "rev-vdW-DF2 single point on a slab, with a search for lower electronic states, 3 runs (64 to 69 atoms): 19 to 242 s each on 16 vCPUs (AMD EPYC).", "r²SCAN+rVV10 single point on a slab, with a search for lower electronic states, 2 runs (64 to 69 atoms): 123 to 143 s each on 16 vCPUs (AMD EPYC).", "optB88-vdW single point on a slab, with a search for lower electronic states, 2 runs (64 to 69 atoms): 35 to 37 s each on 16 vCPUs (AMD EPYC).", "RPBE single point on a slab, with a search for lower electronic states, 2 runs (64 to 69 atoms): 32 to 35 s each on 16 vCPUs (AMD EPYC).", "rev-vdW-DF2 force constants of an adsorbate by finite differences in the DFT code (69 atoms): 422 s on 16 vCPUs (AMD EPYC)."]}